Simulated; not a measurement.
{"material": "amorphous W₇₄N₂₁Al₅", "nominal_atomic_percent": {"Al": 5.0, "N": 21.0, "W": 74.0}, "how_its_cells_were_made": "The learned potential PET-MAD-S 1.6 cooled 6 melts of about 100 atoms (starting temperature 4400 to 4500 K) at 96 to 290 K/ps, with its pressure corrected to DFT's, to 45% of their starting temperature, and then to 300 K in a few ps. VASP, in r²SCAN at one k-point, without spin, then relaxed each glass's atoms and volume at 0 K. Springs keep nitrogen atoms from pairing while a cell is hot, so a real melt might lose that nitrogen as gas. So fast a quench leaves more disorder than a real glass has, and the composition may really crystallise or unmix.", "cell": "Number 2 of 6. One cell's values scatter about the glass's.", "atoms_in_the_cell": {"Al": 5, "N": 21, "W": 74}, "structure": {"method": "A learned potential's quench, relaxed in r²SCAN by VASP.", "cubic_cell_side_angstrom": 11.282, "positions_angstrom": {"Al": [[9.38, 3.51, 10.37], [6.13, 4.61, 0.59], [6.89, 2.82, 6.15], [10.86, 10.41, 1.2], [9.55, 6.0, 1.36]], "N": [[1.22, 5.19, 6.61], [7.97, 7.0, 0.77], [9.37, 7.14, 9.86], [7.58, 10.51, 10.62], [10.8, 9.4, 8.9], [6.49, 8.72, 2.28], [3.12, 5.15, 9.86], [6.57, 5.03, 10.17], [6.36, 5.75, 7.81], [4.16, 9.87, 1.12], [0.96, 6.88, 10.04], [6.63, 2.09, 9.59], [0.65, 1.7, 5.21], [4.21, 7.45, 10.99], [4.51, 3.72, 0.53], [7.89, 5.38, 4.18], [4.41, 3.94, 3.3], [5.25, 6.06, 1.58], [3.24, 1.51, 0.26], [1.8, 4.38, 1.05], [7.36, 4.56, 1.93]], "W": [[3.02, 10.58, 8.18], [2.45, 7.65, 3.22], [3.89, 10.62, 3.06], [0.85, 3.65, 10.7], [8.07, 8.81, 5.84], [0.15, 8.38, 5.21], [4.8, 1.38, 7.51], [8.61, 3.02, 1.8], [2.48, 8.14, 10.15], [3.74, 7.94, 7.51], [2.27, 6.66, 5.64], [0.86, 3.75, 5.18], [7.69, 5.79, 6.17], [6.14, 3.8, 8.5], [0.94, 10.5, 10.13], [9.28, 3.9, 7.45], [2.3, 4.57, 3.04], [7.85, 8.35, 10.46], [2.09, 9.35, 1.14], [4.65, 7.99, 1.72], [3.5, 5.64, 0.56], [0.15, 5.94, 3.68], [4.09, 2.4, 2.1], [9.41, 7.96, 7.96], [9.46, 4.06, 4.47], [9.83, 10.52, 7.22], [5.08, 8.02, 5.03], [9.09, 7.1, 4.16], [6.22, 1.19, 2.17], [5.19, 1.04, 4.79], [9.44, 10.67, 9.87], [3.52, 3.73, 8.38], [8.12, 5.71, 9.06], [11.15, 3.76, 2.02], [10.66, 6.07, 6.48], [0.8, 10.99, 6.05], [8.19, 1.66, 8.3], [10.79, 1.52, 8.8], [7.02, 6.48, 2.57], [6.3, 11.03, 9.08], [10.86, 1.45, 3.22], [5.43, 9.95, 6.77], [1.72, 0.82, 1.28], [3.94, 3.4, 5.23], [10.0, 1.74, 5.95], [0.66, 3.66, 7.93], [6.64, 7.78, 7.81], [9.63, 10.32, 4.18], [2.29, 1.35, 3.97], [4.71, 5.55, 6.55], [3.81, 10.93, 10.69], [10.78, 5.6, 9.54], [4.87, 2.16, 10.55], [8.68, 0.15, 2.01], [11.03, 8.2, 2.47], [7.7, 1.36, 11.15], [5.14, 8.79, 9.62], [10.86, 8.26, 10.87], [6.69, 10.09, 3.83], [7.52, 0.17, 6.24], [3.04, 9.67, 5.37], [1.02, 8.82, 7.63], [2.15, 1.63, 9.6], [1.15, 10.27, 3.42], [2.32, 1.74, 6.8], [2.03, 6.0, 8.35], [8.51, 8.74, 1.84], [6.25, 10.19, 0.82], [10.72, 1.52, 0.22], [4.5, 5.93, 3.62], [8.05, 1.58, 4.07], [6.5, 3.88, 3.77], [4.87, 6.09, 9.4], [0.97, 6.4, 0.89]]}}, "density": {"method": "The volume that VASP's r²SCAN gave after the learned potential's quench.", "known_error": "Against 31 measured amorphous metals it was 3% high on average, and its root-mean-square error in a change was 9%.", "g_per_cm3": 16.2}, "resistivity": {"method": "Calculated by the Kubo–Greenwood formula, in r²SCAN without spin, by our plane-wave PAW DFT code, at 500 eV on a shifted 3×3×3 mesh. The formula's delta function is broadened to a half-width of 0.1 eV at 1/e of its height. The conductivity is averaged over the axes. The structure is VASP's relaxed one, with no thermal motion, so the temperature enters only by the Fermi function. Spin–orbit coupling, localisation beyond the cell, and a real sample's impurities, voids and surfaces are left out.", "known_error": "It narrowly missed our bar on 93 measured amorphous metals with under 40% of Mn, Fe and Co. It was about 10% low on average, and the root-mean-square error of the logarithm was 26% (32% among films), against 53% for one constant. By a split made afterwards, the 71 that are based on transition metals give 21% against 28%, with 83% of clearly different pairs in the right order, where our bar is 85%. All ten that measure over 300 µΩ cm came out at 0.4 to 0.7 of that. Only one of the 93 held nitrogen, and none was a boride or phosphide of an early transition metal.", "at_300_k_microohm_cm": 169.0, "at_other_broadenings_microohm_cm": {"0.05 eV": 177.0, "0.2 eV": 172.0, "0.4 eV": 170.0}, "notes_on_the_results": {"cautions": ["Among the checked alloys that were calculated at 100 to 200 µΩ cm, one constant did as well as this method (22%), so a small difference from another such alloy may not be real."]}}, "density_of_states": {"method": "Our sums over the same levels, in r²SCAN without spin, by our plane-wave PAW DFT code, each broadened by exp(−x²/s²) with s = 0.15 eV, and counting both spins.", "known_error": "It wasn't checked against measurements. A measured Sommerfeld coefficient is larger than the bare one, by the electrons' coupling to vibrations and spins.", "at_the_fermi_level_per_ev_and_atom": 0.5}, "run_times": ["r²SCAN ground state and Kubo–Greenwood sums in our DFT code (100 atoms): 213 s on 16 vCPUs (AMD EPYC)."]}